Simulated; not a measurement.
{"formula": "CuMnSe4", "space_group": "P2_1/c", "property": "a calculation that gave no result", "of": {"calculation": "magnetocrystalline anisotropy", "settings": {"functional": "r2SCAN", "self-consistent": false}}, "method": {"name": "magnetocrystalline anisotropy, for the crystal as relaxed in r²SCAN", "program": "dft"}, "notes": ["The remaining notes are on the crystal's structure and ground state.", "Without a U, r²SCAN can turn an insulating sulfide or selenide with moments into a metal, as r²SCAN did GaV₄S₈ in our tests, though most such metals had no gap in HSE06 either.", "r²SCAN can give a metal moments that are too large, or that the real one lacks, and can choose the wrong order."], "structure": {"cell": {"a": 6.244, "b": 6.253, "c": 6.265, "beta": 90.35}, "sites": [["Cu", "2a", 0, 0, 0], ["Mn", "2d", 0.5, 0, 0.5], ["Se", "4e", 0.1034, 0.1119, 0.3891], ["Se", "4e", 0.3838, 0.606, 0.3943]], "relaxed_in": "r²SCAN", "starting_structure": "a calculated one from the Materials Project"}, "ground_state": {"method": "r²SCAN", "program": "dft", "energy_above_hull_meV_per_atom": 38, "magnetic_order": "ferromagnetic"}, "notes_on_the_results": {"notes": ["The anisotropy is not settled, since spin–orbit coupling cants the spins or mixes the levels too strongly for second variation to hold. Second variation gives K = 0.56 MJ/m³, which isn't given as a value. Spin–orbit coupling is added to the collinear state by second variation. In r²SCAN the spin moments within atomic spheres are Cu −0.14, Mn 4.20, Se1 −0.04 μB. The net spin moment gives μ₀M = 0.40 T. The finest k-mesh has 1,440 points, with 138 empty bands and a smearing of 0.1 eV."]}, "run_times": {"this_calculation": ["r²SCAN single point with force-theorem magnetic anisotropy, 2 runs (12 atoms, 180 k-points, spin-polarised): 85 s and 3.8 min (1,440-point k-mesh for the non-self-consistent bands) on 16 vCPUs (AMD EPYC).", "pymatgen, Ewald sums of magnetic dipoles: 1 s on 4 vCPUs (Intel Xeon).", "Together these used 84 vCPU-minutes."]}}